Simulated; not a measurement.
{"formula": "Cs2CaCdBr6", "space_group": "P-3m1", "property": "spin–orbit splittings at the band edges", "method": {"name": "r²SCAN with spin–orbit coupling", "program": "dft", "known_error": "In our tests on 11 semiconductors with no atom heavier than tellurium, r²SCAN's split-off energies were typically 5% under the measured ones (in Carrier and Wei, arXiv:cond-mat/0403409), while its gaps are usually too narrow, and its spin splittings have had only one test against measurement (Sakano et al., arXiv:1205.3005)."}, "notes": ["The bands, and so the gap, were made self-consistent with spin–orbit coupling, with no atom moved.", "The crystal has an inversion, which with time reversal keeps every level twofold, so no band's spins are split.", "The remaining notes are on the crystal's structure and ground state.", "The gap of a halide in r²SCAN+rVV10 is typically 25 to 35% too narrow, by our tests."], "structure": {"cell": {"a": 7.689, "c": 6.783}, "sites": [["Cs", "2d", "1/3", "2/3", 0.2634], ["Ca", "1a", 0, 0, 0], ["Cd", "1b", 0, 0, 0.5], ["Br", "6i", 0.169, 0.831, 0.7413]], "relaxed_in": "r²SCAN+rVV10", "starting_structure": "a calculated one from the Alexandria database"}, "values": {"r²SCAN_gap_without_the_coupling_eV": 3.84, "r²SCAN_gap_with_the_coupling_eV": 3.71, "valence_top_at": "A", "conduction_bottom_at": "Γ", "valence_spin_splitting_meV": 0, "valence_spin_splitting_coefficient_α_eV_Å": 0, "conduction_spin_splitting_meV": 0, "conduction_spin_splitting_coefficient_α_eV_Å": 0}, "ground_state": {"method": "r²SCAN+rVV10", "program": "dft", "energy_above_hull_meV_per_atom": 9, "magnetic_order": "none"}, "notes_on_the_results": {"notes": ["Without the coupling, neither edge is a threefold level that lies clear of the other bands, so no split-off energy is given."]}, "run_times": {"this_property": ["r²SCAN single point, 2 runs (10 atoms): 4 s (36 k-points) and 16 s (150 k-points) on 4 vCPUs.", "r²SCAN single point with band energies, 2 runs (10 atoms, 36 k-points): 10 s (bands at 13 k-points) and 12 s (bands at 39 k-points) on 4 vCPUs (Intel Xeon).", "r²SCAN+SOC single point with band energies (10 atoms, 36 k-points, with a search for the band edges over many further k-points): 19 s on 16 vCPUs (Intel Xeon).", "Together these used 7.9 vCPU-minutes."]}}